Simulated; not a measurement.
{"formula": "Ba2LaCu4O8", "space_group": "Cmmm", "property": "magnetic ground state among collinear orders", "method": {"name": "r²SCAN", "program": "dft", "known_error": "On oxides and halides that come out as metals without a U in our tests, it told rightly whether a magnet has a net moment or is an antiferromagnet in 25 of 44, and gave moments to 32 of 38 that have no magnetic order. Its competing phases and elements may have used any of our builds. Put on one zero, their energies agreed within 0.13 meV per atom in nine of ten, but about one magnetic run in fifty ended in another state."}, "notes": ["The moments are spins alone, and a site's is that within a sphere whose radius is about 0.4 of its atom's shortest bond.", "A label such as Cu2 counts that element's sites, in the structure's order.", "Without a U, r²SCAN can turn an insulating oxide or halide with moments into a metal.", "r²SCAN can give a metal moments that are too large, or that the real one lacks, and can choose the wrong order."], "caution": "Some of these results are doubtful; see the notes after them.", "structure": {"cell": {"a": 3.891, "b": 27.331, "c": 3.931}, "sites": [["Ba", "4i", 0, 0.1371, 0], ["La", "2a", 0, 0, 0], ["Cu", "4j", 0, 0.2866, 0.5], ["Cu", "4j", 0, 0.4339, 0.5], ["O", "4i", 0, 0.4416, 0], ["O", "4j", 0, 0.0574, 0.5], ["O", "4j", 0, 0.2183, 0.5], ["O", "4j", 0, 0.3529, 0.5]], "relaxed_in": "r²SCAN", "starting_structure": "a calculated one, made by putting other elements into a structure from the Materials Project or the Crystallography Open Database and relaxing it with the learned potential PET-OMat"}, "values": {"magnetic_order": "antiferromagnetic", "kind_of_order_is_decided_in_this_method": true, "net_moment_μB_per_formula_unit": 0.0, "site_moments_μB": {"Cu2": [0.49, -0.49]}, "list_of_orders": [{"order": "the ground state's order (spins opposed in all of the Cu2–Cu2 pairs at 3.89 Å and all at 3.92 Å)", "energy_meV_per_magnetic_atom": -51}, {"order": "no moments", "energy_meV_per_magnetic_atom": 0}]}, "ground_state": {"method": "r²SCAN", "program": "dft", "energy_above_hull_meV_per_atom": 0}, "notes_on_the_results": {"notes": ["By their coarse meshes of k-points, the list's energies can be several meV off.", "Spins are parallel out to 3.61 Å, and opposed in all of the Cu2–Cu2 pairs at 3.89 Å and in all at 3.93 Å. The spins form alternating (111) layers, 2.8 Å apart. The pairs that O bridges at over 140° are Cu–O–Cu at 3.89 Å (166°) and 3.93 Å (168°), all opposed.", "This is the lowest state found from ten collinear starts. The list's distances and energies, per magnetic atom, are from rougher runs with fewer k-points, on the structure relaxed from parallel spins. With the two compared states relaxed and with the full k-points, this state lies 43 meV per magnetic atom below the state without moments. The atoms that count as magnetic here are half of the Cu."]}}